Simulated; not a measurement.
{"formula": "Sr5SnSe6", "space_group": "C2/m", "property": "relaxed structure and formation energy", "method": {"name": "r²SCAN+rVV10", "program": "dft", "known_error": "On compounds with a large volume per atom in our tests, it missed measured formation enthalpies by 0.06 eV per atom and volumes by 1.7% on average. Its competing phases and elements may have used any of our builds. Put on one zero, their energies agreed within 0.13 meV per atom in nine of ten, but about one magnetic run in fifty ended in another state."}, "notes": ["A learned potential took the relaxation's first steps, and DFT finished it. No distortion of lower symmetry was looked for, except any that an order of spins or orbitals brings, so the crystal may be unstable against one.", "The values with spin–orbit coupling rest on a further run, with no atom moved. All the others leave it out.", "The hull is built from a list of measured and predicted phases of these elements, in the same method. Most of those were relaxed by a learned potential and then loosely by DFT, which in a few left the potential's cell as it was.", "A label such as Sr1 counts that element's sites, in the structure's order.", "The formation energy is relative to fcc Sr (ferromagnetic in r²SCAN+rVV10, unlike the real metal; the moments lower that metal by about 8 meV per Sr atom), grey Sn and trigonal Se.", "Our list of phases has no other structure of this formula, so none was compared.", "The gap in r²SCAN+rVV10 is typically 20 to 30% too narrow, by our tests."], "structure": {"cell": {"a": 7.608, "b": 13.177, "c": 7.607, "beta": 109.46}, "sites": [["Sr", "2a", 0, 0, 0], ["Sr", "4g", 0, 0.3343, 0], ["Sr", "4h", 0, 0.1669, 0.5], ["Sn", "2d", 0, 0.5, 0.5], ["Se", "4i", 0.2522, 0, 0.7477], ["Se", "8j", 0.2479, 0.3349, 0.7483]], "relaxed_in": "r²SCAN+rVV10", "before_relaxation": {"source": "a calculated one from the Alexandria database", "space_group": "C2/m", "cell": {"a": 7.681, "b": 13.307, "c": 7.678, "beta": 109.45}, "sites": [["Sr", "2a", 0, 0, 0], ["Sr", "4g", 0, 0.3346, 0], ["Sr", "4h", 0, 0.167, 0.5], ["Sn", "2d", 0, 0.5, 0.5], ["Se", "4i", 0.2519, 0, 0.7477], ["Se", "8j", 0.2481, 0.3348, 0.7486]]}}, "values": {"formation_energy_eV_per_atom": -2.046, "energy_above_hull_meV_per_atom": 24, "cohesive_energy_eV_per_atom": 4.5, "band_gap_eV": 2.3, "gap_is_direct": false, "least_direct_gap_eV": 2.57, "density_g_per_cm3": 4.76, "volume_Å3_per_atom": 29.96, "magnetic_order": "none", "formation_energy_with_spin_orbit_eV_per_atom": -2.042, "band_gap_with_spin_orbit_eV": 2.29, "least_direct_gap_with_spin_orbit_eV": 2.55, "dimensions_of_bonding": 3, "is_polar": false, "nearest_neighbours_Å": {"Sn–Se": 3.08, "Sr–Se": 3.1}, "neighbours": {"Sr1": "6 Se (4 at 3.10 and 2 at 3.13 Å) [SrSe₆ octahedron]", "Sr2": "6 Se (4 at 3.10 and 2 at 3.14 Å) [SrSe₆ octahedron]", "Sr3": "6 Se at 3.11 Å [SrSe₆ octahedron]", "Sn": "6 Se at 3.08 Å [SnSe₆ octahedron]", "Se1": "1 Sn at 3.08 Å and 5 Sr (2 at 3.10, 2 at 3.11 and 1 at 3.13 Å)", "Se2": "1 Sn at 3.08 Å and 5 Sr (2 at 3.10, 2 at 3.11 and 1 at 3.14 Å)"}, "lowest_mixture_of_other_formulas": [{"formula": "SrSe", "space_group": "Fm-3m", "share_of_atoms": 0.833, "formation_energy_eV_per_atom": -2.388, "structure_is_from": "the Materials Project"}, {"formula": "SnSe", "space_group": "Pnma", "share_of_atoms": 0.167, "formation_energy_eV_per_atom": -0.478, "structure_is_from": "the Materials Project"}], "energy_above_that_mixture_meV_per_atom": 24}, "notes_on_the_results": {"notes": ["Through their 6 Se, Sr1 and Sr2 each share edges with 10 Sr and 2 Sn, and corners with 4 Sr (Sr–Se–Sr 179°) and 2 Sn. Through its 6 Se, Sr3 shares edges with 9 Sr and 3 Sn, and corners with 6 Sr (Sr–Se–Sr 179°). Through its 6 Se, Sn shares edges with 12 Sr, and corners with 6 Sr.", "The relaxed crystal is itself among the listed phases, one from Alexandria.", "No moments survive from a start with parallel spins.", "The band gap is indirect, from the zone-boundary point k = (0, 0, 0.5) to the zone-boundary point k = (0, 1, 0). The least direct gap lies at the zone-boundary point k = (0, 1, 0). Here k is in the reciprocal axes of the conventional cell."]}, "run_times": {"relaxation_and_ground_state": ["The learned potential PET-MAD, first guess at the structure, which DFT may not use (12 atoms): 13 s on 4 vCPUs (AMD EPYC).", "r²SCAN+rVV10 single point, 2 runs (12 atoms, 3×3×3 k-mesh): 13 s and 16 s (spin-polarised) on 4 vCPUs (AMD EPYC).", "r²SCAN+rVV10 relaxation, 2 runs (12 atoms): 8 s (3×3×3 k-mesh, 5 steps) and 10 s (5×5×5 k-mesh, 2 steps) on 16 vCPUs (AMD EPYC).", "r²SCAN+rVV10 single point with band energies, 3 runs (12 atoms, 3×3×3 k-mesh): from 9 s (bands at 30 k-points) to 16 s (bands at 61 k-points) on 16 vCPUs (AMD EPYC), summing to 39 s.", "r²SCAN+rVV10+SOC single point with band energies (12 atoms, 3×3×3 k-mesh, bands at 11 k-points): 19 s on 16 vCPUs (AMD EPYC).", "Together these used 23 vCPU-minutes."]}}